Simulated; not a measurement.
{"formula": "Y4Sb3As", "space_group": "Cmmm", "property": "relaxed structure and formation energy", "method": {"name": "r²SCAN+rVV10", "program": "dft"}, "notes": ["A learned potential took the relaxation's first steps, and DFT finished it. No distortion of lower symmetry was looked for, except any that an order of spins or orbitals brings, so the crystal may be unstable against one.", "The values with spin–orbit coupling rest on a further run, with no atom moved. All the others leave it out.", "The hull is built from a list of measured and predicted phases of these elements, in the same method. Most of those were relaxed by a learned potential and then loosely by DFT, which in a few left the potential's cell as it was.", "In our tests the cohesive energies of 22 transition metals missed by 0.4 eV per atom on average, and a compound carries its elements' errors in proportion.", "The states at the Fermi level are averaged over about 0.1 eV.", "A label such as Y1 counts that element's sites, in the structure's order.", "The formation energy is relative to hcp Y (ferromagnetic in r²SCAN+rVV10, unlike the real metal; the moments lower that metal by about 40 meV per Y atom), rhombohedral Sb and grey As.", "Our list of phases has no other structure of this formula, so none was compared."], "structure": {"cell": {"a": 8.629, "b": 12.179, "c": 4.301}, "sites": [["Y", "4g", 0.2389, 0, 0], ["Y", "4j", 0, 0.244, 0.5], ["Sb", "2c", 0.5, 0, 0.5], ["Sb", "4e", 0.25, 0.25, 0], ["As", "2d", 0, 0, 0.5]], "relaxed_in": "r²SCAN+rVV10", "before_relaxation": {"source": "a calculated one from the Alexandria database", "space_group": "Cmmm", "cell": {"a": 8.673, "b": 12.234, "c": 4.315}, "sites": [["Y", "4g", 0.2383, 0, 0], ["Y", "4j", 0, 0.2438, 0.5], ["Sb", "2c", 0.5, 0, 0.5], ["Sb", "4e", 0.25, 0.25, 0], ["As", "2d", 0, 0, 0.5]]}}, "values": {"formation_energy_eV_per_atom": -1.487, "energy_above_hull_meV_per_atom": 24, "cohesive_energy_eV_per_atom": 5.09, "band_gap_eV": 0.0, "states_at_fermi_level_per_eV_per_atom": 0.11, "unenhanced_sommerfeld_coefficient_mJ_per_K2_per_mol_of_atoms": 0.26, "density_g_per_cm3": 5.85, "volume_Å3_per_atom": 28.25, "magnetic_order": "none", "formation_energy_with_spin_orbit_eV_per_atom": -1.489, "band_gap_with_spin_orbit_eV": 0.0, "states_at_fermi_level_with_spin_orbit_per_eV_per_atom": 0.11, "dimensions_of_bonding": 3, "is_polar": false, "nearest_neighbours_Å": {"Y–As": 2.97, "Y–Sb": 3.05}, "neighbours": {"Y1": "2 As at 2.98 Å and 4 Sb (2 at 3.05 and 2 at 3.11 Å)", "Y2": "1 As at 2.97 Å and 5 Sb (4 at 3.05 and 1 at 3.12 Å)", "Sb1": "6 Y (4 at 3.11 and 2 at 3.12 Å) [octahedron]", "Sb2": "6 Y at 3.05 Å [octahedron]", "As": "6 Y (2 at 2.97 and 4 at 2.98 Å) [AsY₆ octahedron]"}, "lowest_mixture_of_other_formulas": [{"formula": "YSb", "space_group": "Fm-3m", "share_of_atoms": 0.75, "formation_energy_eV_per_atom": -1.405, "structure_is_from": "the Materials Project"}, {"formula": "YAs", "space_group": "Fm-3m", "share_of_atoms": 0.25, "formation_energy_eV_per_atom": -1.831, "structure_is_from": "the Materials Project"}], "energy_above_that_mixture_meV_per_atom": 24}, "notes_on_the_results": {"notes": ["No lower state came from starting with parallel spins.", "Its electrons could fill whole bands, but these overlap the next by at least 0.90 eV."], "on_the_method": {"known_error": "On compounds with a large volume per atom in our tests, it missed measured formation enthalpies by 0.06 eV per atom and volumes by 1.7% on average. Its competing phases and elements may have used any of our builds. Put on one zero, their energies agreed within 0.13 meV per atom in nine of ten, but about one magnetic run in fifty ended in another state."}}, "run_times": {"relaxation_and_ground_state": ["The learned potential PET-MAD, first guess at the structure, which DFT may not use (8 atoms): 14 s on 4 vCPUs (AMD EPYC).", "r²SCAN+rVV10 single point, 5 runs (8 atoms): from 11 s (54 k-points, spin-polarised) to 24 s (384 k-points) on 4 vCPUs (AMD EPYC), summing to 78 s.", "r²SCAN+rVV10 relaxation (8 atoms, 180 k-points, 4 steps): 9 s on 16 vCPUs (AMD EPYC).", "r²SCAN+rVV10 single point with band energies (8 atoms, 224 k-points, bands at 168 k-points): 9 s on 16 vCPUs (AMD EPYC).", "r²SCAN+rVV10 single point with density of states (8 atoms, 105 k-points, 840-point k-mesh for the density of states): 16 s on 16 vCPUs (AMD EPYC).", "r²SCAN+rVV10+SOC single point with density of states (8 atoms, 105 k-points, 840-point k-mesh for the density of states): 24 s on 16 vCPUs (AMD EPYC).", "Together these used 22 vCPU-minutes."]}}